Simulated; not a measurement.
{"formula": "La4GeTeSe2", "space_group": "P2/m", "property": "electric field gradients and quadrupole couplings", "method": {"name": "r²SCAN+rVV10", "program": "dft", "known_error": "In our tests on 74 crystals, 83 quadrupole couplings of various elements lay typically 10% from the measured ones, and within 25% four times in five, though small ones can be far off."}, "notes": ["The gradients are for atoms at rest. Vzz is the tensor's principal value of largest size. A coupling is the size of eQVzz/h, for the isotope's tabulated quadrupole moment Q (Stone, IAEA, INDC(NDS)-0833, 2021). A site's number counts its element's sites in the structure's order.", "Spin–orbit coupling is left out, which can move the gradients at and beside Te. In our tests it moved some heavy elements' by next to nothing, and Bi's in Bi₂Se₃ by over half."], "caution": "Some of these results are doubtful; see the notes after them.", "values": {"sites": {"La1": {"Vzz_1e21_V_per_m2": -3.13, "asymmetry": 0.02, "Vzz_axis": "along its bonds to Ge and Se", "isotope": "139La", "quadrupole_coupling_size_MHz": 15.6, "highest_NQR_line_MHz": 3.34}, "La2": {"Vzz_1e21_V_per_m2": 3.63, "asymmetry": 0.31, "Vzz_axis": "along its bonds to Se and Te", "isotope": "139La", "quadrupole_coupling_size_MHz": 18.1, "highest_NQR_line_MHz": 3.84}, "Ge": {"Vzz_1e21_V_per_m2": -0.83, "asymmetry": 0.61, "isotope": "73Ge", "quadrupole_coupling_size_MHz": 3.96, "highest_NQR_line_MHz": 0.639}, "Te": {"Vzz_1e21_V_per_m2": -2.58, "asymmetry": 0.83}, "Se1": {"Vzz_1e21_V_per_m2": -1.86, "asymmetry": 0.39}, "Se2": {"Vzz_1e21_V_per_m2": -2.03, "asymmetry": 0.6}}}, "structure": {"cell": {"a": 7.582, "b": 4.397, "c": 7.705, "beta": 109.39}, "sites": [["La", "2m", 0.2574, 0, 0.7681], ["La", "2n", 0.2474, 0.5, 0.2364], ["Ge", "1a", 0, 0, 0], ["Te", "1f", 0, 0.5, 0.5], ["Se", "1e", 0.5, 0.5, 0], ["Se", "1g", 0.5, 0, 0.5]], "relaxed_in": "r²SCAN+rVV10", "starting_structure": "a calculated one from the Alexandria database"}, "ground_state": {"method": "r²SCAN+rVV10", "program": "dft", "energy_above_hull_meV_per_atom": 25, "magnetic_order": "none"}, "notes_on_the_results": {"notes": ["At Ge, Te, Se1 and Se2, a coarser mesh of k-points may change the gradient by up to a quarter, or by 0.04 × 10²¹ V/m² where it is small.", "Where the asymmetry is near 1, Vzz's sign and axis say little."]}, "run_times": {"this_property": ["r²SCAN+rVV10 single point with electric field gradients, 2 runs (8 atoms): 25 s (840 k-points) and 53 s (1,760 k-points) on 16 vCPUs (AMD EPYC)."]}}